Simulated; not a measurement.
{"material": "amorphous SiO₂/largely crystalline HfO₂ with an oxide layer of 75% Ag and 25% Mg", "family": "dipole layers between amorphous silica and largely crystalline hafnia", "design": {"dopant": "Mg", "codopant": "Ag", "share": 75}, "added_cations_1e14_per_cm2": {"Ag": 5.44, "Mg": 1.81}, "method": "Learned potentials made this structure. NEP89 quenched the two films, and PET-MAD relaxed them, and then, with every mass set to 25 u, melted the middle of the stack at 5000 K, held it at 3200 K for 4.5 ps, cooled it to 1400 K in 9 ps and then to 100 K, and relaxed it. r²SCAN at 500 eV (PAW, Γ point, dipole correction) then relaxed it for up to 12 steps, towards 0.12 eV/Å. Atoms tagged 0 stayed where the potentials put them, and those tagged 2 moved as one body. The undoped stacks' and crystalline oxides' values were calculated beforehand in the DFT code, with the same PAW files. A threshold shift is the vacuum step of a blank, which is the same stack with a layer of HfO₂, less this stack's.", "check_against_measurements": "This method missed its check: for six elements, differences between mean shifts were 0.32 V off, where 0.25 was allowed and predicting no change gives 0.44. That supports a large change's direction, and not its size. The other quantities are unchecked. No measured shift was compared for Ag.", "limits": "There is no silicon channel, gate metal or fixed charge, and the layer was put at the interface by hand. The potentials have no explicit long-range electrostatics. PET-MAD's energies favour large dipoles more than r²SCAN's do, so it probably exaggerates differences between layers. The slab's free faces can set its gap. The melt's height is fixed by an assumed volume for each oxide, which the added thickness mostly repeats.", "note": "This is one small glass. Its step scatters from glass to glass by 0.6 to 1.2 V, depending on the layer, so only the mean of many is a prediction. A state's shares are as the DFT code divides it among the atoms, and another division would give other shares.", "zero_of_the_shifts": "The blank only adds HfO₂ to HfO₂, which should shift nothing, yet its vacuum step lies 0.26 ± 0.05 V from that of the stack with no layer, for an unknown cause. So the zero of these shifts is unsure by about that much, and those from the blank were mostly more negative than the measured ones.", "threshold_shift_of_all_cells_V": {"mean": -0.831, "standard_error": 0.078, "cells": 123, "mean_from_the_stack_with_no_layer": -0.569}, "r2SCAN": {"vacuum_step_hafnia_less_silica_eV": -1.068, "slab_gap_eV": 2.145, "highest_filled_state_shares": {"Si": 0.01, "O": 0.38, "Hf": 0.01, "Mg": 0.0, "Ag": 0.59}, "lowest_empty_state_shares": {"Si": 0.01, "O": 0.35, "Hf": 0.04, "Mg": 0.01, "Ag": 0.59}, "threshold_shift_V": -0.405, "largest_force_left_eV_per_angstrom": 0.118, "dopants": {"Ag": {"effective_coordination_number": 2.66, "oxygen_bond_angstrom": 2.239, "share_of_its_oxygens_on_Si": 0.38, "share_of_its_oxygens_on_Hf": 0.69}, "Mg": {"effective_coordination_number": 3.84, "oxygen_bond_angstrom": 1.972, "share_of_its_oxygens_on_Si": 0.43, "share_of_its_oxygens_on_Hf": 0.57}}, "Si_O_Si_bridges": 44, "oxygens_on_one_Si": 8, "O_O_bonds": 0}, "structure_from_the_learned_potentials": {"cell_angstrom": [10.5, 10.5, 28.0], "elements": "Si Si O O O O O Si O O Si O O O Si O O O Si O O Si Si O O O O Si O O O O Si O Si O Si O Si O O O O O Si O Si Si Si O O Si Si O O O O O O Si O O O O O Si O Si Si O Si O O O O Hf O Hf Hf Hf O O O O O O Hf Hf Hf O O O Hf Hf Hf O O O O O Hf O O O O Hf Hf O O Hf O Hf O O O Hf Hf O O O Hf Hf O O Hf O Hf Hf O Hf O Hf O O O O O O O O O O O O Mg Ag Ag Ag O Mg Ag Ag O O O Ag O", "tags": "0001110101000000110010010001101100011110110111111000000001011011000101102221221221121121121221121121222211112222121212121211112221221111111122221111111111111", "positions_angstrom": [[7.484, 8.54, 6.061], [7.099, 0.85, 6.049], [1.597, 6.34, 5.718], [5.5, 0.047, 11.602], [5.535, 4.717, 12.058], [8.144, 0.366, 11.428], [4.735, 9.194, 8.727], [1.773, 9.214, 11.427], [6.748, 2.186, 5.183], [10.078, 2.004, 11.075], [2.865, 2.581, 6.186], [6.34, 3.605, 7.293], [8.898, 7.745, 6.107], [1.711, 3.65, 5.749], [1.023, 4.974, 6.36], [5.766, 0.5, 6.949], [3.174, 5.793, 12.17], [8.365, 8.091, 14.331], [5.43, 6.338, 5.824], [4.28, 2.982, 5.546], [6.429, 2.457, 10.97], [6.027, 9.98, 8.199], [9.657, 0.68, 7.879], [10.036, 4.515, 9.735], [5.428, 6.012, 7.439], [2.886, 7.628, 7.675], [1.308, 4.886, 7.962], [4.52, 5.558, 13.06], [1.356, 6.278, 10.284], [9.919, 5.189, 6.168], [6.673, 0.399, 9.327], [0.617, 5.425, 12.747], [6.574, 5.019, 8.076], [10.076, 2.051, 8.674], [5.82, 3.424, 5.752], [1.706, 3.074, 9.983], [6.694, 0.845, 10.866], [4.298, 1.377, 13.398], [1.661, 6.281, 11.891], [6.456, 7.503, 5.395], [3.579, 1.416, 10.498], [7.433, 5.678, 15.34], [7.07, 8.876, 7.609], [1.552, 7.869, 12.303], [5.701, 3.896, 10.678], [6.606, 4.784, 9.662], [8.446, 9.686, 14.49], [4.04, 0.703, 11.943], [9.641, 0.393, 10.791], [3.097, 2.569, 7.785], [2.08, 8.963, 5.589], [1.762, 10.338, 6.42], [2.645, 7.499, 6.071], [8.332, 1.097, 7.069], [2.472, 10.2, 7.863], [7.482, 9.965, 5.249], [10.321, 6.966, 8.119], [2.434, 8.804, 10.018], [4.007, 6.961, 5.381], [0.478, 5.728, 9.071], [2.862, 10.112, 12.215], [2.395, 1.121, 5.665], [9.49, 10.304, 9.244], [4.297, 3.744, 9.858], [0.201, 0.15, 6.749], [9.241, 6.435, 6.998], [7.943, 5.784, 7.689], [0.1, 2.983, 9.842], [3.154, 8.936, 8.597], [0.366, 9.996, 11.335], [3.178, 2.648, 9.453], [5.884, 4.93, 5.097], [5.454, 4.224, 20.887], [5.457, 7.724, 20.88], [7.982, 0.731, 21.081], [0.042, 7.985, 18.803], [7.979, 7.729, 21.078], [4.198, 0.724, 22.464], [7.829, 9.353, 17.593], [9.448, 4.226, 22.476], [2.728, 7.721, 21.071], [4.129, 2.417, 18.39], [6.459, 2.453, 15.228], [0.207, 0.737, 20.883], [9.081, 10.06, 16.015], [1.266, 7.791, 17.238], [4.199, 4.222, 22.47], [0.253, 0.832, 18.802], [2.723, 9.492, 17.166], [5.488, 2.476, 22.844], [0.755, 2.219, 14.855], [0.204, 4.224, 20.893], [9.448, 7.727, 22.465], [5.452, 0.849, 15.071], [0.307, 4.021, 18.642], [3.048, 2.47, 22.899], [1.454, 9.486, 19.212], [9.672, 2.342, 18.138], [0.24, 9.479, 22.827], [9.395, 9.774, 18.817], [1.616, 9.475, 21.36], [0.206, 7.723, 20.882], [2.732, 0.727, 21.074], [3.049, 9.472, 22.885], [9.244, 4.872, 17.731], [5.251, 0.792, 18.622], [5.181, 3.991, 18.842], [1.13, 6.05, 19.203], [8.298, 5.982, 22.898], [9.451, 0.728, 22.468], [5.459, 0.734, 20.885], [1.612, 2.474, 21.373], [1.154, 0.406, 17.089], [5.487, 9.475, 22.832], [6.637, 6.12, 19.194], [6.864, 5.977, 21.369], [2.456, 6.174, 17.63], [7.979, 4.228, 21.09], [4.302, 4.65, 14.387], [3.049, 5.977, 22.896], [7.627, 5.919, 17.343], [6.866, 9.479, 21.368], [1.43, 2.444, 19.314], [6.044, 4.538, 17.186], [0.5, 0.306, 15.16], [4.005, 5.835, 18.849], [4.197, 7.722, 22.459], [1.612, 5.972, 21.372], [8.301, 9.478, 22.896], [5.193, 7.711, 18.674], [0.238, 5.979, 22.844], [6.864, 2.478, 21.375], [6.538, 2.46, 19.279], [6.584, 0.426, 17.128], [6.638, 9.334, 19.236], [2.037, 9.568, 15.121], [4.105, 0.344, 16.492], [6.485, 7.816, 16.982], [8.903, 7.534, 17.756], [6.852, 10.06, 14.448], [8.3, 2.477, 22.903], [5.488, 5.976, 22.836], [0.24, 2.474, 22.847], [2.728, 4.223, 21.087], [6.022, 4.292, 15.26], [7.96, 2.422, 16.851], [9.892, 4.007, 15.6], [3.545, 8.337, 14.187], [4.132, 9.534, 18.762], [6.619, 7.388, 14.786], [0.282, 3.257, 12.977], [2.605, 3.371, 14.806], [1.592, 4.467, 17.126], [9.614, 10.446, 13.682], [5.151, 6.974, 13.559], [9.681, 6.551, 13.782], [3.788, 7.658, 17.051]]}, "structure_after_r2SCAN": {"cell_angstrom": [10.5, 10.5, 28.0], "elements": "Si Si O O O O O Si O O Si O O O Si O O O Si O O Si Si O O O O Si O O O O Si O Si O Si O Si O O O O O Si O Si Si Si O O Si Si O O O O O O Si O O O O O Si O Si Si O Si O O O O Hf O Hf Hf Hf O O O O O O Hf Hf Hf O O O Hf Hf Hf O O O O O Hf O O O O Hf Hf O O Hf O Hf O O O Hf Hf O O O Hf Hf O O Hf O Hf Hf O Hf O Hf O O O O O O O O O O O O Mg Ag Ag Ag O Mg Ag Ag O O O Ag O", "tags": "0001110101000000110010010001101100011110110111111000000001011011000101102221221221121121121221121121222211112222121212121211112221221111111122221111111111111", "positions_angstrom": [[7.484, 8.54, 6.061], [7.099, 0.85, 6.049], [1.597, 6.34, 5.718], [5.446, 0.052, 11.57], [5.377, 4.746, 12.017], [8.08, 0.396, 11.391], [4.735, 9.194, 8.727], [1.729, 9.232, 11.389], [6.748, 2.186, 5.183], [10.018, 2.029, 11.079], [2.865, 2.581, 6.186], [6.34, 3.605, 7.293], [8.898, 7.745, 6.107], [1.711, 3.65, 5.749], [1.023, 4.974, 6.36], [5.766, 0.5, 6.949], [2.914, 5.706, 12.262], [8.228, 8.063, 13.955], [5.43, 6.338, 5.824], [4.28, 2.982, 5.546], [6.351, 2.484, 10.976], [6.027, 9.98, 8.199], [9.657, 0.68, 7.879], [10.005, 4.518, 9.714], [5.428, 6.012, 7.439], [2.886, 7.628, 7.675], [1.308, 4.886, 7.962], [4.349, 5.571, 13.011], [1.339, 6.301, 10.247], [9.919, 5.189, 6.168], [6.628, 0.444, 9.308], [0.247, 5.561, 12.555], [6.574, 5.019, 8.076], [10.076, 2.051, 8.674], [5.82, 3.424, 5.752], [1.671, 3.084, 9.984], [6.636, 0.875, 10.848], [4.235, 1.417, 13.327], [1.469, 6.32, 11.869], [6.456, 7.503, 5.395], [3.544, 1.415, 10.448], [7.31, 5.79, 15.171], [7.07, 8.876, 7.609], [1.462, 7.902, 12.271], [5.629, 3.917, 10.656], [6.571, 4.795, 9.664], [8.318, 9.614, 14.286], [3.986, 0.712, 11.89], [9.592, 0.429, 10.789], [3.097, 2.569, 7.785], [2.08, 8.963, 5.589], [1.762, 10.338, 6.42], [2.645, 7.499, 6.071], [8.332, 1.097, 7.069], [2.472, 10.2, 7.863], [7.482, 9.965, 5.249], [10.321, 6.966, 8.119], [2.431, 8.794, 10.011], [4.007, 6.961, 5.381], [0.458, 5.719, 9.061], [2.823, 10.119, 12.181], [2.395, 1.121, 5.665], [9.442, 10.313, 9.238], [4.243, 3.768, 9.823], [0.201, 0.15, 6.749], [9.241, 6.435, 6.998], [7.943, 5.784, 7.689], [0.063, 2.984, 9.859], [3.154, 8.936, 8.597], [0.351, 10.042, 11.276], [3.133, 2.661, 9.438], [5.884, 4.93, 5.097], [5.252, 4.315, 20.728], [5.254, 7.815, 20.721], [7.78, 0.822, 20.922], [-0.134, 8.078, 18.65], [7.777, 7.82, 20.919], [3.996, 0.815, 22.305], [7.661, 9.418, 17.424], [9.245, 4.317, 22.317], [2.526, 7.812, 20.912], [3.962, 2.524, 18.233], [6.393, 2.474, 15.019], [0.005, 0.828, 20.724], [8.936, 9.934, 15.825], [1.084, 7.871, 17.098], [3.997, 4.313, 22.311], [0.082, 0.916, 18.618], [2.558, 9.586, 17.064], [5.285, 2.567, 22.685], [0.908, 1.986, 14.414], [0.001, 4.315, 20.734], [9.246, 7.818, 22.306], [5.375, 0.86, 14.998], [0.125, 4.13, 18.531], [2.846, 2.561, 22.74], [1.278, 9.592, 19.048], [9.536, 2.433, 17.897], [0.037, 9.57, 22.668], [9.219, 9.873, 18.639], [1.414, 9.566, 21.201], [0.003, 7.814, 20.723], [2.53, 0.818, 20.915], [2.847, 9.563, 22.726], [9.021, 4.962, 17.745], [5.084, 0.894, 18.476], [5.034, 4.083, 18.67], [0.98, 6.137, 19.05], [8.096, 6.073, 22.739], [9.249, 0.819, 22.308], [5.256, 0.825, 20.726], [1.41, 2.565, 21.214], [0.956, 0.455, 16.891], [5.285, 9.566, 22.673], [6.44, 6.196, 19.032], [6.662, 6.068, 21.21], [2.272, 6.253, 17.454], [7.777, 4.318, 20.931], [4.221, 4.708, 14.374], [2.847, 6.068, 22.736], [7.463, 6.003, 17.225], [6.664, 9.57, 21.209], [1.23, 2.53, 19.158], [5.955, 4.571, 17.016], [0.399, 0.216, 14.942], [3.827, 5.892, 18.654], [3.994, 7.812, 22.3], [1.409, 6.062, 21.213], [8.098, 9.569, 22.737], [5.013, 7.807, 18.522], [0.036, 6.07, 22.685], [6.661, 2.569, 21.216], [6.361, 2.538, 19.119], [6.439, 0.525, 16.982], [6.462, 9.416, 19.075], [1.95, 9.516, 15.013], [3.959, 0.44, 16.39], [6.311, 7.887, 16.822], [8.723, 7.607, 17.648], [6.697, 9.994, 14.373], [8.098, 2.568, 22.744], [5.285, 6.067, 22.677], [0.037, 2.565, 22.688], [2.526, 4.314, 20.928], [5.976, 4.32, 15.103], [7.909, 2.434, 16.562], [9.979, 3.938, 15.586], [3.434, 8.323, 14.097], [3.961, 9.629, 18.644], [6.465, 7.53, 14.579], [0.388, 3.544, 13.108], [2.73, 3.158, 14.61], [1.357, 4.569, 16.954], [9.465, 10.446, 13.517], [4.986, 7.012, 13.403], [9.123, 5.95, 13.9], [3.61, 7.764, 16.934]]}, "run_times": ["melt and quench of 2 cells with the learned potential PET-MAD, 64 runs (157 atoms): 2,581 to 6,597 s each on 4 vCPUs (AMD EPYC, Intel Xeon).", "r²SCAN relaxation, 125 runs (157 atoms): 120 to 1,118 s each on 16 vCPUs (AMD EPYC, Intel Xeon).", "HSE06 single point, 4 runs (157 atoms): 373 to 488 s each on 16 vCPUs (AMD EPYC)."]}